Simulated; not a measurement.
{"formula": "ZnMnGe2O6", "space_group": "C2/c", "property": "refractive index and optical absorption", "method": {"name": "r²SCAN+U by independent particles, moved to HSE06's gap, without excitons, local fields, phonons or spin–orbit coupling", "program": "dft", "known_error": "We have no test on magnets, and in our tests on 54 other crystals with direct gaps over 1.2 eV, it missed the refractive index measured below the gap by 3% on average."}, "notes": ["In a magnet one shift for all transitions is crude, and those within an ion's own shell, which colour many such crystals, are missing.", "The onsets share the error of HSE06's gap. In our tests on eight chalcogenides of divalent manganese, HSE06 missed the measured gap by 0.3 eV on average, and was about 1 eV too narrow in the one oxide.", "The remaining notes are on the crystal's structure and ground state.", "In our tests on oxides of divalent Mn or Ni, the gap in r²SCAN with a U was mostly too narrow, by up to 1.8 eV.", "r²SCAN+U can choose the wrong magnetic order, or give one to a crystal that really has none."], "values": {"refractive_index_at_long_wavelengths": 1.81, "electronic_permittivity": 3.28, "refractive_index_at_589_nm": 1.84, "refractive_index_at_589_nm_by_polarisation": {"at 18° from a": 1.83, "along b": 1.84, "at 38° from c": 1.86}, "birefringence_at_long_wavelengths": 0.034, "birefringence_at_589_nm": 0.034, "abbe_number": null, "onset_of_direct_absorption_at_1_per_μm_eV": 3.97, "onset_above_band_gap_eV": 1.26, "onset_of_direct_absorption_at_10_per_μm_eV": 5.3, "direct_absorption_at_589_nm_per_μm": 0, "efficiency_of_an_ideal_solar_cell_0.5_μm_thick_by_direct_absorption_percent": 1.2}, "structure": {"cell": {"a": 10.026, "b": 9.486, "c": 5.496, "beta": 109.52}, "sites": [["Zn", "4e", 0, 0.2334, 0.25], ["Mn", "4e", 0, 0.8974, 0.25], ["Ge", "8f", 0.1943, 0.4143, 0.7291], ["O", "8f", 0.1166, 0.2552, 0.6026], ["O", "8f", 0.1202, 0.0834, 0.1521], ["O", "8f", 0.136, 0.4526, 0.992]], "relaxed_in": "r²SCAN+U (U = 1.7 eV on Mn)", "starting_structure": "a calculated one from the Materials Project"}, "ground_state": {"method": "r²SCAN+U", "program": "dft", "energy_above_hull_meV_per_atom": 21, "magnetic_order": "antiferromagnetic"}, "notes_on_the_results": {"notes": ["Every transition is moved up by 1.02 eV, which makes the least direct gap 2.72 eV, as in HSE06. That is also its band gap, to within 0.02 eV.", "The transition across r²SCAN+U's least direct gap is forbidden or nearly so: its Kane energy 2|p|²/m is under 0.01 eV. The first transition at that point whose mean Kane energy is 1 eV or more lies 1.81 eV higher.", "Direct absorption that is under 1 per μm, but can still matter in a thick piece, begins at the least direct gap of 2.72 eV.", "Some polarisation reaches 1 per μm at 3.89 eV, and at 4.24 eV all of them do, a spread of 0.36 eV. The first polarisation lies at 14° from c and the last nearly perpendicular to the bc plane, 80° apart.", "Up to 10 eV, the mean ε₂, smoothed, has a peak of 2.8 at 8.5 eV.", "The mean index rises by 0.0245 from 656 to 486 nm, for an Abbe number of 34.5, which doesn't count, since the crystal absorbs at or near those wavelengths.", "Sunlight (AM1.5G) offers 3.9 mA/cm² above the band gap of 2.71 eV, of which a film 500 nm thick on a mirror, with no reflection at its front, absorbs 0.6. With only the radiative loss of a perfect absorber with that gap, a film's efficiency would be 1.2%."]}, "run_times": {"this_property": ["HSE06 single point with band energies (40 atoms, 16 k-points, bands at 4 k-points, spin-polarised): 47 s on 32 vCPUs (AMD EPYC).", "r²SCAN+U single point with independent-particle optics, 2 runs (40 atoms, 84 k-points, spin-polarised): 2.0 min (1 k-point for the optics, 75 empty bands) and 90 min (130 empty bands) on 16 vCPUs (AMD EPYC).", "Together these used 25 vCPU-hours."]}}